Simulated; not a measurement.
{"formula": "TlInBi", "space_group": "P-6m2", "property": "electric field gradients and quadrupole couplings", "method": {"name": "r²SCAN+rVV10", "program": "dft", "known_error": "In our tests on 74 crystals, 83 quadrupole couplings of various elements lay typically 10% from the measured ones, and within 25% four times in five, though small ones can be far off."}, "notes": ["The gradients are for atoms at rest. Vzz is the tensor's principal value of largest size. A coupling is the size of eQVzz/h, for the isotope's tabulated quadrupole moment Q (Stone, IAEA, INDC(NDS)-0833, 2021, and for Bi arXiv:2503.19488). The gradients are calculated with harder PAW data than usual, which can change the gradients at elements other than Bi by about a tenth.", "Spin–orbit coupling is left out, which can move the gradients at and beside Tl, In and Bi. In our tests it moved some heavy elements' by next to nothing, and Bi's in Bi₂Se₃ by over half."], "caution": "Some of these results are doubtful; see the notes after them.", "values": {"sites": {"Tl": {"Vzz_1e21_V_per_m2": -3.74, "asymmetry": 0.0}, "In": {"Vzz_1e21_V_per_m2": -3.97, "asymmetry": 0.0, "isotope": "115In", "quadrupole_coupling_size_MHz": 74.1, "highest_NQR_line_MHz": 12.4}, "Bi": {"Vzz_1e21_V_per_m2": 16.3, "asymmetry": 0.0, "Vzz_axis": "along c (towards a neighbouring Bi)", "isotope": "209Bi", "quadrupole_coupling_size_MHz": 166, "highest_NQR_line_MHz": 27.7}}}, "structure": {"cell": {"a": 5.558, "c": 3.283}, "sites": [["Tl", "1a", 0, 0, 0], ["In", "1d", "1/3", "2/3", 0.5], ["Bi", "1f", "2/3", "1/3", 0.5]], "relaxed_in": "r²SCAN+rVV10", "starting_structure": "a calculated one, made by putting other elements into a structure from the Materials Project or the Crystallography Open Database and relaxing it with the learned potential PET-OMat"}, "ground_state": {"method": "r²SCAN+rVV10", "program": "dft", "energy_above_hull_meV_per_atom": 30, "magnetic_order": "none"}, "notes_on_the_results": {"notes": ["At Bi, a coarser mesh of k-points changes the gradient by 8%.", "By Löwdin's projections, Bi's p orbital along the axis of Vzz holds 0.98 electrons, and the two across it 1.04 each on average. These counts move charge from anions to cations, so they compare only between sites with like neighbours, and to about 0.03 electron. In our tests an imbalance of under 0.2 electron followed the gradient poorly.", "At Tl and In, a coarser mesh of k-points may change the gradient by up to a quarter, or by 0.04 × 10²¹ V/m² where it is small.", "The remaining notes are on the crystal's structure and ground state.", "The crystal lies 30 meV per atom above another structure of this formula, one from Alexandria in space group Pnma."]}, "run_times": {"this_property": ["r²SCAN+rVV10 single point with electric field gradients (3 atoms, 13,600 k-points, 800 eV cutoff): 45 s on 16 vCPUs (Intel Xeon).", "r²SCAN+rVV10 single point with electric field gradients (3 atoms, 5,625 k-points, 800 eV cutoff): 96 s on 4 vCPUs (Intel Xeon).", "r²SCAN+rVV10 single point (3 atoms, 2,880 k-points): 30 s on 4 vCPUs (Intel Xeon).", "Together these used 20 vCPU-minutes."]}}